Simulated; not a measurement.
{"formula": "Sc4RhPd2Au", "space_group": "R-3m", "property": "electric field gradients and quadrupole couplings", "method": {"name": "r²SCAN", "program": "our DFT code", "known_error": "These runs use's own PAW data, which differ from the ground state's."}, "notes": ["The gradients are for atoms at rest. Vzz is the tensor's principal value of largest size. A coupling is the size of eQVzz/h, for the isotope's tabulated quadrupole moment Q (Stone, IAEA, INDC(NDS)-0833, 2021). A site's number counts its element's sites in the structure's order.", "Spin–orbit coupling is left out, which can move the gradients at and beside Au. In our tests it moved some heavy elements' by next to nothing, and Bi's in Bi₂Se₃ by over half."], "caution": "Some of these results are doubtful; see the notes after them.", "values": {"sites": {"Sc1": {"Vzz_1e21_V_per_m2": -0.46, "asymmetry": 0.0, "isotope": "45Sc", "quadrupole_coupling_size_MHz": 2.45, "highest_NQR_line_MHz": 0.524}, "Sc2": {"Vzz_1e21_V_per_m2": 0.46, "asymmetry": 0.0, "isotope": "45Sc", "quadrupole_coupling_size_MHz": 2.44, "highest_NQR_line_MHz": 0.524}, "Rh": {"Vzz_1e21_V_per_m2": 1.3, "asymmetry": 0.0}, "Pd": {"Vzz_1e21_V_per_m2": -0.45, "asymmetry": 0.0, "isotope": "105Pd", "quadrupole_coupling_size_MHz": 7.14, "highest_NQR_line_MHz": 2.14}, "Au": {"Vzz_1e21_V_per_m2": -0.39, "asymmetry": 0.0, "Vzz_axis": "along c (towards a neighbouring Sc)", "isotope": "197Au", "quadrupole_coupling_size_MHz": 5.17, "highest_NQR_line_MHz": 2.59}}}, "structure": {"cell": {"a": 4.659, "c": 22.918}, "sites": [["Sc", "6c", 0, 0, 0.1213], ["Sc", "6c", 0, 0, 0.3724], ["Rh", "3a", 0, 0, 0], ["Pd", "6c", 0, 0, 0.2521], ["Au", "3b", 0, 0, 0.5]], "relaxed_in": "r²SCAN", "starting_structure": "a calculated one from the Alexandria database"}, "ground_state": {"method": "r²SCAN", "program": "our DFT code", "energy_above_hull_meV_per_atom": 14, "magnetic_order": "none"}, "notes_on_the_results": {"notes": ["At Au, a coarser mesh of k-points changes the gradient by 9%.", "By Löwdin's projections in our DFT code, Au's d orbitals hold 9.59 electrons, and dxy + dx²−y² − (dxz + dyz)/2 − dz² is 0.00, with z along the axis of Vzz. These counts move charge from anions to cations, so they compare only between sites with like neighbours, and to about 0.03 electron. A positive imbalance makes Vzz more positive, but uneven p orbitals, which aren't counted, often outweigh it.", "The gradient at Pd is what is left of large parts that cancel. In our repeats of gradients over 0.3 × 10²¹ V/m² that passed our other checks, our DFT code's and VASP's sizes differed by over a quarter at 3 of 36 sites of Pd.", "The gradient at Au is less sure than the known error says. Those of linear gold(I) were 11 to 38% too small, and those of square-planar gold(III) up to 1.9 mm/s off, most of all where the measured one is near zero.", "At Sc1, Sc2, Rh and Pd, a coarser mesh of k-points may change the gradient by up to a quarter, or by 0.04 × 10²¹ V/m² where it is small."]}, "run_times": {"this_property": ["Our DFT code, r²SCAN single point with electric field gradients (8 atoms, 2,916 k-points): 2.4 min on 4 vCPUs (Intel Xeon).", "Our DFT code, r²SCAN single point with electric field gradients on a coarser k-mesh as a check (8 atoms, 1,372 k-points): 62 s on 4 vCPUs (Intel Xeon).", "Our DFT code, r²SCAN single point (8 atoms, 784 k-points): 23 s on 4 vCPUs (AMD EPYC).", "Together these used 15 vCPU-minutes."]}}